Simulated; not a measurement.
{"formula": "Y3Ge4", "space_group": "Cmcm", "property": "a calculation that gave no result", "of": {"calculation": "a search for hops in a learned potential", "settings": {"ion": "Ge", "by": "interstitial"}}, "method": {"name": "a search for hops in a learned potential, for the crystal as relaxed in r²SCAN", "program": "UPET 0.3.1, and the DFT code"}, "structure": {"cell": {"a": 4.076, "b": 10.673, "c": 14.266}, "sites": [["Y", "4c", 0, 0.0459, 0.25], ["Y", "8f", 0, 0.3308, 0.0966], ["Ge", "4a", 0, 0, 0], ["Ge", "4c", 0, 0.7729, 0.25], ["Ge", "8f", 0, 0.3797, 0.6091]], "relaxed_in": "r²SCAN", "starting_structure": "a calculated one from the Materials Project"}, "ground_state": {"method": "r²SCAN", "program": "dft", "energy_above_hull_meV_per_atom": 1, "magnetic_order": "none"}, "notes_on_the_results": {"notes": ["No barrier is given for interstitial Ge in all three directions, since the search in the learned potential failed to reach the saddle of a hop that may decide the barrier, and a second search, in PET-OMat, gave no sound path either. So DFT had no sound path to calculate. The search ran in the learned potential PET-MAD, in a supercell of 70 atoms that repeats every 10.7 Å, with the crystal's lattice held. The interstitial and its saddles were then relaxed again in a cell of 280 atoms (18.3 Å), whose energies are given. In PET-MAD the perfect supercell is slightly unstable: relaxed from small random shifts, its atoms end up to 0.52 Å from their sites, and its energy falls by 4.9 meV per atom, or 0.35 eV in all. The hops are those of the distorted supercell, with one of each kind standing for the rest. The interstitial can rest in several forms. Form A is spread out, with 3 Ge atoms off their sites in place of 2, whose sites span 8.11 Å. Form B, which is 0.01 eV higher, is a pair of Ge atoms 2.01 Å apart that share one Ge1 site. Form C, which is 0.01 eV higher, is at (0.50, 0.57, 0.06), with 3 Ge at 2.36 to 2.46 Å and 6 Y at 2.83 to 3.24 Å. Energies are counted from the interstitial's lowest form. The interstitial's lowest hops are one from form A to form A, in which the interstitial only turns in place, 4 atoms moving by 0.93, 0.93, 0.85 and 0.85 Å, with its saddle at 0.04 eV; one from form C to form C, in which 2 atoms move together, by 2.25 and 2.17 Å, at 0.32 eV; one from form B to form B, in which 4 atoms move together, by 2.26, 2.16, 0.83 and 0.83 Å, at 0.58 eV in the smaller cell; one from form B to form C, in which 3 atoms move together, by 2.26, 2.17 and 0.83 Å, at 0.58 eV in the smaller cell; one from form B to form C, in which 3 atoms move, but not in step, by 4.08, 2.16 and 0.83 Å, at 2.09 eV. A saddle that is given only for the smaller cell couldn't be followed into the larger. Of 40 candidate hops, 14 were followed to a saddle, and 8 of those proved to be several hops in a row. Halfway along, and roughly relaxed by the potential in the smaller cell, 4 hops whose saddles weren't reached lie at 0.11 eV, 0.16 eV, 1.00 eV (though its saddle is probably over 2.36) and 2.09 eV. The search broke down there, so that is no result. One of their bands had its highest image at 2.36 eV when given up, which is no result either. The search was then repeated with PET-OMat as the potential. As the potential relaxes them, without DFT, the hops that it followed to a saddle cross the crystal in all three directions at 2.06 eV, which is at best an upper limit. That figure doesn't count as a value. Halfway along, and roughly relaxed by the potential in the smaller cell, one hop whose saddle wasn't reached lies at 2.18 eV. The search broke down there, so that is no result. Its band had its highest image at 2.46 eV when given up, which is no result either. Every barrier, place, length and energy here, but the perfect crystal's, comes from structures that the learned potential relaxed and DFT didn't. Fixed settings of the search for hops, unless a run says otherwise: BFGS relaxes the defect's forms to 0.015 eV/Å or for 150 steps, whichever comes first. Each hop is first relaxed halfway along, in up to 5 of the roomiest ways past the atoms in between. Only hops that may bear on a barrier, and a few more, get a band, by one of those ways. Another way gets one only if its middle lies below that band's top, so a lower way can be missed. A band starts with 5 to 9 images between its ends, and has springs of 1 eV/Å² and the improved tangent. FIRE moves it to 0.3 eV/Å or for 25 steps, and then, with its top image climbing and looser limits for the others, to 0.04 eV/Å or for 80 steps. A band that passes a resting place is split there. A top image that hasn't settled is then moved on its own, by BFGS. A hop is given up if its ends relax to other places, if over 0.12 eV/Å is left on its top image, or if an atom jumps over 2.2 Å between images. In a larger cell BFGS relaxes each form and saddle to 0.01 eV/Å or for 110 steps, with a saddle kept from moving along its band. Any band still running 120 minutes into the search is stopped, and so is any relaxation at 180 minutes. Within one search, any second potential only recalculates the energies, with no atom moved, and its figures aren't given here."]}, "run_times": {"this_calculation": ["The learned potential PET-MAD, relaxations and nudged elastic bands for an interstitial's hops, then single points of the smaller cell in PET-OMat (71 atoms, at least 14 paths, minima and saddles relaxed again with 281 atoms): 66 min on 16 vCPUs (AMD EPYC).", "The learned potential PET-OMat, relaxations and nudged elastic bands for an interstitial's hops, then single points of the smaller cell in PET-MAD (71 atoms, at least 6 paths, minima and saddles relaxed again with 281 atoms): 34 min on 16 vCPUs (AMD EPYC).", "Together these used 27 vCPU-hours."]}}